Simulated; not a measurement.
{"formula": "Pu3GeC", "space_group": "P6_3/mmc", "property": "electric field gradients and quadrupole couplings", "method": {"name": "r²SCAN", "program": "dft", "known_error": "In our tests on 74 crystals, none a known magnet or with a U, 83 quadrupole couplings lay typically 10% from the measured ones, but small ones can be far off, and in four salts with nearly degenerate d orbitals Fe's Mössbauer splittings were mostly 1.6 to 3 times too large."}, "notes": ["The gradients are for atoms at rest. Vzz is the tensor's principal value of largest size. A coupling is the size of eQVzz/h, for the isotope's tabulated quadrupole moment Q (Stone, IAEA, INDC(NDS)-0833, 2021).", "Spin–orbit coupling is left out, which can move the gradients at and beside Pu. In our tests it moved some heavy elements' by next to nothing, and Bi's in Bi₂Se₃ by over half.", "The gradients are those of the magnetic state, whose order, uneven filling of the orbitals or slight distortion can give a site a gradient or an asymmetry that the structure's symmetry forbids. Where it makes a site's atoms differ, the largest is given. An NQR line leaves out the hyperfine field of that order, which would split it.", "The remaining notes are on the crystal's structure and ground state.", "A partly filled 5f shell has several states in r²SCAN, and a calculation can end in one that is up to 0.1 eV per atom above the lowest, with another gap and another ranking of the magnetic orders. In our tests, r²SCAN's volumes for metals with moments on plutonium ran from 6% too small to 10% too large.", "The ground state's moments on plutonium are the spins alone, without the orbital moments that spin–orbit coupling brings. The real moments on plutonium, and their order, may be quite different, and in many such metals they vanish.", "DFT can miss strong correlation in the 5f bands of plutonium, so the real states at the Fermi level may be quite different.", "r²SCAN can give a metal moments that are too large, or that the real one lacks, and can choose the wrong order."], "caution": "Some of these results are doubtful; see the notes after them.", "structure": {"cell": {"a": 6.457, "c": 5.886}, "sites": [["Pu", "6h", 0.8292, 0.6584, 0.25], ["Ge", "2c", "1/3", "2/3", 0.25], ["C", "2a", 0, 0, 0]], "relaxed_in": "r²SCAN", "starting_structure": "a guess, made by putting other elements into another crystal's structure, and relaxing or resizing it with learned potentials"}, "values": {"sites": {"Pu": {"Vzz_1e21_V_per_m2": null}, "Ge": {"Vzz_1e21_V_per_m2": 4.86, "asymmetry": 0.0, "Vzz_axis": "along c", "isotope": "73Ge", "quadrupole_coupling_size_MHz": 23.0, "highest_NQR_line_MHz": 3.84}, "C": {"Vzz_1e21_V_per_m2": 0.02}}}, "ground_state": {"method": "r²SCAN", "program": "dft", "energy_above_hull_meV_per_atom": 0, "magnetic_order": "ferromagnetic"}, "notes_on_the_results": {"notes": ["In 10²¹ V/m², Vzz comes out as −26.5 (asymmetry 0.01) at Pu. That isn't given as a value, since the f shell may be partly filled, and this calculation can't be relied on for which of its orbitals are filled.", "By Löwdin's projections, Ge's p orbital along the axis of Vzz holds 0.88 electrons, and the two across it 0.93 each on average. These counts move charge from anions to cations, so they compare only between sites with like neighbours, and to about 0.03 electron. In our tests an imbalance of under 0.2 electron followed the gradient poorly.", "At C, a coarser mesh of k-points may change the gradient by up to a quarter, or by 0.04 × 10²¹ V/m² where it is small.", "At C the asymmetry comes out as 0.00. Only Vzz is given as a value, and it shows only that the gradient is near zero, since in a metal so small a one may be mostly the k-mesh's noise.", "The remaining notes are on the crystal's structure and ground state.", "Spin–orbit coupling takes the ground state's density of states at the Fermi level from 0.93 to 1.14 per eV per atom. So large a change may come from a sharp peak, and is then unreliable."]}, "run_times": {"this_property": ["r²SCAN single point with electric field gradients, 2 runs (10 atoms, spin-polarised): 67 s (1,100 k-points) and 2.2 min (2,366 k-points) on 16 vCPUs (Intel Xeon).", "r²SCAN single point (10 atoms, 576 k-points, spin-polarised): 43 s on 16 vCPUs (Intel Xeon).", "Together these used 65 vCPU-minutes."]}}